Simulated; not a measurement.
{"property": "capture of carriers at a defect's level", "host": "zinc-blende GaAs", "formula": "GaAs", "space_group": "F-43m", "defect": "Se on a site of As next to Sn on a site of Ga", "symbol": "Se_As–Sn_Ga", "level": "(+1/0)", "series": ["Capture at the levels of Se_As–Sn_Ga in zinc-blende GaAs", "Capture at the (+1/0) level of Se_As in zinc-blende GaAs, alone and with a neighbouring defect", "Capture at the (+1/0) level of Sn_Ga in zinc-blende GaAs, alone and with a neighbouring defect"], "method": "Every value is calculated by DFT, and not measured, in our plane-wave PAW DFT code. Each is under its method's name: the screened hybrid HSE06; DD-r²SCAN, which is r²SCAN with a share of 1/ε∞ = 0.086 of unscreened exact exchange; the middle-range hybrid HISS; or plain r²SCAN, whose gap is too narrow. The cell has 216 sites, on r²SCAN's lattice, with one mean-value k-point and smooth cutoffs centred on 300 eV (HSE06 and HISS) and 450 eV (DD-r²SCAN and r²SCAN). The defect's runs and the band edges take large frozen cores for As. Each charge's start came from a search of many sites, shapes and spins in r²SCAN and HSE06, on an earlier build. HSE06 relaxed those starts. To find two states that a downhill path joins, one charge's structure is then given the other charge and relaxed. Each method relaxed both states at those spins, and followed each along the line through the minima, with closed shells kept unpolarised. Lower electronic states were searched for at both minima's structures, and not at the other points. The points take a looser SCF tolerance than the default, which moved a test's energy by under 0.2 meV. Where the carrier leaves its orbital on the defect, the difference of the two curves is extended as a straight line. Levels have Kumagai and Oba's correction (Phys. Rev. B 89, 195205), and count from that method's own band edges. The ions beyond the cell are added, as a second vibration that a point charge displaces, to the relaxation energies, Huang–Rhys factors, light, barriers and cross-sections. Cross-sections follow Alkauskas, Yan and Van de Walle (Phys. Rev. B 90, 075202), on each method's anharmonic curves. All take HSE06's electron–phonon coupling with the bands within 26 meV of the edge, uncorrected for the cell's charge, and a point charge's Sommerfeld factor at HSE06's harmonic mean mass. That analysis is by our own code. There is no spin–orbit coupling, dispersion term, vibrational entropy or narrowing of the gap by vibrations.", "lab_check": {"result": "This kind missed most of the marks that were set before it was compared with measurements. Only its levels passed. The figures are HSE06's, mostly for Si, Ge and GaN, and no gate oxide or silicon nitride was checked.", "levels": "Passed in HSE06 and DD-r²SCAN, and missed in the other two. 55 of 57 were found, and missed by 0.13 eV on average (10% of the gap), and by up to 0.67. DD-r²SCAN's missed by 0.13, HISS's by 0.18 and r²SCAN's by 0.28. Differences within a host missed by 0.14 eV, which is 90% of their mean size, though those over 0.2 eV had the right sign in 93% of pairs. The only three in oxides (Ga₂O₃ and ZnO) were all about 0.4 eV too shallow (34 to 71% of their depth). HSE06's gaps of GaN and AlN are 8% too narrow, and the other hybrids' 5 to 16% too wide. Oxides' gaps may be further off.", "relaxation_energies": "Missed. 20 were too large by 0.17 eV on average (53% of the measured mean), as an offset and not a factor, and the other hybrids' were larger still. In GaN about 0.07 eV of that comes from how the measured ones are defined. Changes within a host were good to 28%, and those over 0.1 eV had the right sign in 96% of pairs. Ten phonon energies were 37% too low, largely as they leave out the ions beyond the cell.", "light": "Missed. All 16 energies were too low, by 0.45 eV on average (17%; DD-r²SCAN's missed by 12% and HISS's by 11%) and by up to 1.3 in ZnO, though changes over 0.2 eV within a host all had the right sign. Ten widths in GaN were within 11% on average, but their order was unreliable.", "cross_sections": "Missed badly. 30 of 44 got a value. The 16 that release under three times their relaxation energy were off by a median factor of 10, and by up to 10⁵. The other 14 were off by a median factor of about 6,000, and by up to 10¹⁰ or more, nearly all too low, as were all 7 at attractive centres.", "barriers": "Missed. The cross-sections' own had a value for only 11, which missed by 0.02 eV on average, or as much as their size. Of the 16 classical barriers on the curves, 8 were under 0.1 eV, and the rest were 0.12 to 2.3 eV. So a high barrier or a small cross-section here doesn't show that the real capture is slow."}, "known_error": "A random sample, of 69 levels of 25 defects, was repeated in HSE06 in a cell about twice as large, at one k-point. In gaps over 2 eV the levels moved by 0.3% of the gap on average, the relaxation energies by 1.5% of their mean and the barriers by 5% of theirs. In narrower gaps those were 1.3%, 7% and 27%, the last mostly in a few cases. Cross-sections typically moved under twofold, but at worst by over 10⁵ (in Ge). By the later, fuller set of those repeats, about one in nine distances between the minima, and one in seven Huang–Rhys factors, moved by 10% or more. Searching 26 crossings in all coordinates changed their barriers by about 20% of their mean, and lowered 5 by over 0.1 eV. In a small cell, VASP's HSE06 repeated 172 sums of the two relaxation energies to 0.3% of their mean in the wider gaps, and to 0.5% in the narrower. In one more it ended in another electronic state, and was 55% higher. A barrier that rests on an extended curve is rough. Searching 61 defects again, with three times the random moves, found a lower state at 7 of their 183 stable charges (4%).", "definitions": "Q is the mass-weighted distance along the straight line from the higher charge's minimum (x = 0) to the lower's (x = 1). A charge's relaxation energy is its energy at the other's structure above its own minimum. Its phonon energy is from the cell's curvature along Q about that minimum, and its Huang–Rhys factor counts the phonons in its relaxation. A barrier on the curves is the least classical energy at which the two states meet, with the carrier at its band's edge. Tunnelling or a crossing off the line can make a real activation energy far lower, and a repulsive centre's field adds to it. Marcus's is (released − λ)²/4λ, for the mean relaxation energy λ, where the two are within twofold. A capture is inverted if it releases more than the final charge's relaxation energy. Light's energies are vertical ones, between the level and that band's edge. They're given where they lie in the gap and both charges keep the carrier on the defect, and don't show that it glows. A width is at half height, for a Gaussian. It takes one vibration along the line for all those in the cell, and so is narrower than they would give wherever soft and stiff ones both take part. A cross-section is for direct capture by many phonons alone, into one final structure, and is the coefficient over √(3kT/m), with the density-of-states mass. It leaves out capture through excited or hydrogen-like states, other vibrations, Auger capture and light, so a real one can be far larger. The carrier is taken to be in its band, though many oxides trap holes by themselves. A host's atom between the sites, with an empty site beside it, has sometimes just swung aside by about 1 Å, with its bonds whole. A small v is a vacancy.", "notes_with_values_in_HSE06_unless_they_name_another_method": ["Some of these results are doubtful; see the notes after them."], "band_gap_eV": {"HSE06": 1.35, "DD-r²SCAN": 1.35, "HISS": 1.72, "r²SCAN": 0.96}, "level_above_valence_band_eV": {"HSE06": 1.0, "DD-r²SCAN": 1.05, "HISS": 1.22, "r²SCAN": 0.83}, "distance_between_the_minima_u½Å": {"HSE06": 7.35, "DD-r²SCAN": 6.8, "HISS": 6.78, "r²SCAN": 6.93}, "longest_move_of_an_atom_Å": {"HSE06": 0.67, "DD-r²SCAN": 0.62, "HISS": 0.63, "r²SCAN": 0.63}, "part_of_each_relaxation_energy_from_ions_beyond_the_cell_eV": 0.01, "states": [{"charge": 1, "net_spin_μB": 1, "structure_in_HSE06": "One Se lies 0.42 Å from a 4-fold site of As, with 3 Ga at 2.50 to 2.51 Å and 1 Sn at 2.86 Å. One Sn lies on a 4-fold site of Ga, with 3 As at 2.62 to 2.63 Å and 1 Se at 2.86 Å. Those two atoms are 2.86 Å apart.", "relaxation_energy_eV": {"HSE06": 0.63, "DD-r²SCAN": 0.59, "HISS": 0.66, "r²SCAN": 0.56}, "phonon_energy_meV": {"HSE06": 11, "DD-r²SCAN": 11, "HISS": 12, "r²SCAN": 10}, "Huang_Rhys_factor": {"HSE06": 58.0, "DD-r²SCAN": 53.0, "HISS": 55.0, "r²SCAN": 54.0}}, {"charge": 0, "net_spin_μB": 0, "structure_in_HSE06": "One Se lies between the sites, with 3 Ga at 2.46 Å. One Sn lies 0.35 Å from a 4-fold site of Ga, with 3 As at 2.67 to 2.68 Å and 1 Se at 3.20 Å. A 4-fold site of As is empty, 1.10 Å from the Se and 2.10 Å from the Sn. Those two atoms are 3.20 Å apart.", "relaxation_is_a_rough_one_from_an_extended_curve_in": "r²SCAN", "relaxation_energy_eV": {"HSE06": 0.45, "DD-r²SCAN": 0.4, "HISS": 0.48, "r²SCAN": 0.35}, "phonon_energy_meV": {"HSE06": 11, "DD-r²SCAN": 10, "HISS": 11, "r²SCAN": 10}, "Huang_Rhys_factor": {"HSE06": 41.0, "DD-r²SCAN": 37.0, "HISS": 42.0, "r²SCAN": 34.0}}], "electron_capture": {"reaction": "Se_As–Sn_Ga(+1) + e⁻ → Se_As–Sn_Ga(0)", "centre": "attractive", "energy_released_eV": {"HSE06": 0.35, "DD-r²SCAN": 0.3, "HISS": 0.5, "r²SCAN": 0.12}, "barrier_rests_on_an_extended_curve_in": "HISS", "barrier_on_the_curves_eV": {"HSE06": 0.01, "DD-r²SCAN": 0.01, "HISS": 0.0, "r²SCAN": 0.06}, "Marcus's_barrier_eV": {"HSE06": 0.02, "DD-r²SCAN": 0.02, "HISS": 0.0, "r²SCAN": 0.06}, "absorbed_light_that_frees_the_carrier_eV": {"HSE06": 0.98, "DD-r²SCAN": 0.9, "HISS": 1.16, "r²SCAN": 0.69}, "direct_multiphonon_cross_section_at_300_K_cm²": {"HSE06": 1.2e-13, "DD-r²SCAN": 1e-13, "HISS": 2.2e-13, "r²SCAN": 8.4e-15}, "its_range_among_the_hybrids_in_decades": 0.3, "in_HSE06": {"coupling_eV_per_u½Å": 0.02, "coupling_taken_at": "Se_As–Sn_Ga(0)", "Sommerfeld_factor_at_300_K": 3.2, "coefficient_at_300_K_cm³_per_s": 5.5e-06, "cross_section_cm²": {"150 K": 2e-13, "450 K": 7.7e-14}, "its_activation_energy_near_300_K_eV": -0.02}}, "hole_capture": {"reaction": "Se_As–Sn_Ga(0) + h⁺ → Se_As–Sn_Ga(+1)", "centre": "neutral", "energy_released_eV": {"HSE06": 1.0, "DD-r²SCAN": 1.05, "HISS": 1.22, "r²SCAN": 0.83}, "barrier_rests_on_an_extended_curve_in": "HSE06, DD-r²SCAN, HISS and r²SCAN", "barrier_on_the_curves_eV": {"HSE06": 0.08, "DD-r²SCAN": 0.12, "HISS": 0.22, "r²SCAN": 0.04}, "Marcus's_barrier_eV": {"HSE06": 0.1, "DD-r²SCAN": 0.15, "HISS": 0.19, "r²SCAN": 0.08}, "emitted_light_eV": {"HSE06": 0.37, "DD-r²SCAN": 0.45, "HISS": 0.56, "r²SCAN": 0.27}, "its_width_at_0_K_eV": {"HSE06": 0.17, "DD-r²SCAN": 0.18, "HISS": 0.19, "r²SCAN": 0.17}, "absorbed_light_that_frees_the_carrier_eV": {"HISS": 1.69}, "direct_multiphonon_cross_section_at_300_K_cm²": {"HSE06": 1.9e-15, "DD-r²SCAN": 4.6e-16, "HISS": 2.1e-17, "r²SCAN": 6.4e-15}, "its_range_among_the_hybrids_in_decades": 2.0, "in_HSE06": {"coupling_eV_per_u½Å": 0.0077, "coupling_taken_at": "Se_As–Sn_Ga(+1)", "Sommerfeld_factor_at_300_K": 1.0, "coefficient_at_300_K_cm³_per_s": 2.9e-08, "cross_section_cm²": {"150 K": 3.1e-16, "450 K": 3.4e-15}, "its_activation_energy_near_300_K_eV": 0.05}}, "agreement_between_methods": {"the_level_lies": {"in the gap's upper half": "HSE06, DD-r²SCAN, HISS and r²SCAN"}, "the_lower_barrier_on_the_curves_is": {"the electron's": "HSE06, DD-r²SCAN and HISS", "neither, within 0.05 eV or both too high": "r²SCAN"}, "the_electron's_capture_is": {"not inverted": "HSE06, DD-r²SCAN and r²SCAN", "inverted": "HISS"}, "the_hole's_capture_is": {"inverted": "HSE06, DD-r²SCAN, HISS and r²SCAN"}, "range_of_λ_among_the_hybrids_as_percent_of_its_mean": 13}, "atoms_in_HSE06": {"orbital_that_takes_the_carrier": "By Löwdin's projections at x = 0.5 and one k-point, which can make like atoms differ, it has 33% on Sn1 (mostly s), 19% on Se1 (mostly p), 7% on As2 (mostly p), 7% on As1 (mostly p) and 6% on As3 (mostly p), and 8% on the half of the atoms that is furthest from the defect.", "bonds_and_near_distances_that_change_most_Å_from_+1_to_0": ["Se1–Sn1 2.855 → 3.203", "As3–Sn1 2.628 → 2.683", "As1–Sn1 2.622 → 2.674", "As2–Sn1 2.622 → 2.674", "Ga3–Se1 2.510 → 2.461", "Ga2–Se1 2.503 → 2.457"], "columns": "atom | place at x = 0, in Å from the defect's middle | move to x = 1, in Å | moments at x = 0 and 1, in μB | Bader charges likewise", "nearest_atoms": ["Se1 | 0.81 -0.82 -0.84 | 0.39 -0.39 -0.38 | 0.18 0.00 | -0.84 -0.87", "Sn1 | -0.81 0.82 0.84 | 0.18 -0.18 -0.19 | 0.26 0.00 | 0.78 0.65", "Ga1 | 2.12 0.88 -2.14 | 0.00 0.01 0.00 | 0.01 0.00 | 0.86 0.86", "Ga2 | -0.88 -2.12 -2.14 | -0.01 0.00 0.00 | 0.01 0.00 | 0.86 0.86", "Ga3 | 2.12 -2.12 0.87 | 0.00 0.00 0.00 | 0.01 0.00 | 0.87 0.86", "As1 | -2.38 -0.64 2.37 | 0.04 0.08 -0.04 | 0.09 0.00 | -0.80 -0.83", "As2 | 0.64 2.38 2.37 | -0.08 -0.04 -0.04 | 0.09 0.00 | -0.80 -0.83", "As3 | -2.35 2.35 -0.64 | 0.03 -0.03 0.08 | 0.07 0.00 | -0.80 -0.83"]}, "curves_in_HSE06": {"columns": "x | Q in u½Å | the cell's energy in eV above its own minimum, of Se_As–Sn_Ga(+1) | of Se_As–Sn_Ga(0). Brackets mark a point that the curve leaves out, as one charge's electrons are changing their state there or before it, and a dash one that wasn't obtained.", "points": ["-1.71 | -12.58 | 2.646 | –", "-1.34 | -9.82 | 1.450 | –", "-0.89 | -6.54 | 0.590 | (1.203)", "-0.44 | -3.26 | 0.148 | (0.743)", "0.00 | 0.00 | 0.000 | 0.432", "0.17 | 1.23 | 0.021 | 0.325", "0.33 | 2.45 | 0.079 | 0.225", "0.50 | 3.68 | 0.171 | 0.137", "0.67 | 4.90 | 0.293 | 0.067", "0.83 | 6.13 | 0.442 | 0.018", "1.00 | 7.35 | 0.619 | 0.000", "1.45 | 10.64 | (1.237) | 0.180", "1.79 | 13.13 | (1.803) | 0.648", "2.10 | 15.46 | – | 1.418", "2.44 | 17.94 | – | 2.591"]}, "host_crystal": {"primitive_cell_Å": ["2.8340 -2.8341 0.0000", "-2.8340 0.0000 -2.8340", "2.8340 2.8341 0.0000"], "supercell_matrix": [[3, 6, 3], [3, 0, 3], [3, 0, -3]], "nearest_image_Å": 17, "means_over_directions_in_r²SCAN": {"optical_permittivity": 11.67, "static_permittivity": 13.6, "mean_longitudinal_optical_phonon_meV": 36}, "masses_of_one_band_and_valley_in_HSE06": {"electron": {"density_of_states": 0.061, "harmonic_mean": 0.061}, "hole": {"density_of_states": 0.58, "harmonic_mean": 0.13}}}, "notes_on_the_results": {"notes_with_values_in_HSE06_unless_they_name_another_method": ["Se_As–Sn_Ga(+1) is never the lowest charge (a negative U), by at least 0.03 eV: +2 and 0 are equal at 1.03 eV from the valence band's edge.", "In Se_As–Sn_Ga(0), Se has left its site.", "In the search for starts this pair at +1 lay above its separated parts at every Fermi level, so there it isn't bound, and would last only while they can't move.", "In HSE06, DD-r²SCAN, HISS and r²SCAN an atom moves by over 0.6 Å, so one straight vibration describes the change only roughly.", "In this host bonds that should be equal can come out slightly unequal. "]}, "run_times": ["HSE06 relaxation and search for lower electronic states in our DFT code, 3 runs (216 atoms): 27 to 41 s each on one H100.", "HSE06 in our DFT code: both charges' relaxations, the points of both curves, and the searches for lower electronic states (216 atoms): 270 s on one H100.", "HSE06 relaxation of the perfect supercell, and band edges in the primitive cell, in our DFT code (216 atoms): 13 s on one H200.", "HSE06 electron–phonon couplings with the band edges in our DFT code (216 atoms): 181 s on one H100.", "DD-r²SCAN in our DFT code: both charges' relaxations, the points of both curves, and the searches for lower electronic states (216 atoms): 534 s on one H100.", "DD-r²SCAN relaxation of the perfect supercell, and band edges in the primitive cell, in our DFT code (216 atoms): 23 s on one H100.", "HISS in our DFT code: both charges' relaxations, the points of both curves, and the searches for lower electronic states (216 atoms): 322 s on one H100.", "HISS relaxation of the perfect supercell, and band edges in the primitive cell, in our DFT code (216 atoms): 24 s on one H100.", "r²SCAN in our DFT code: both charges' relaxations, the points of both curves, and the searches for lower electronic states (216 atoms): 2,810 s on 32 vCPUs (Intel Xeon 6975P-C).", "r²SCAN relaxation of the perfect supercell, and band edges in the primitive cell, in our DFT code (216 atoms): 41 s on 32 vCPUs (AMD EPYC)."]}